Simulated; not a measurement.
{"formula": "Ca6Sb3P", "space_group": "P2_1/c", "property": "surface energy and band edges", "of": {"face": "(0 0 1)", "terminations": ["Ca2Sb2, with Ca at 1.89 Å beneath it as cut", "Ca, with Ca at 0.12 Å and SbP at 0.79 Å beneath it as cut"]}, "method": {"name": "r²SCAN+rVV10 on a slab", "program": "dft"}, "notes": ["The slab's two sides differ, so its energy and stress are their means, and any pair of numbers is in the order of the terminations.", "The slab is bare and stoichiometric. A learned potential (PET-OMat) chose its cut.", "The values leave out spin–orbit coupling.", "The remaining notes are on the crystal's structure and ground state.", "The gap in r²SCAN+rVV10 is typically 20 to 30% too narrow, by our tests."], "caution": "Some of these results are doubtful; see the notes after them.", "structure": {"cell": {"a": 7.567, "b": 8.06, "c": 13.065, "beta": 124.88}, "sites": [["Ca", "4e", 0.1358, 0.1812, 0.4381], ["Ca", "4e", 0.2479, 0.7037, 0.4268], ["Ca", "4e", 0.3985, 0.0689, 0.2601], ["Sb", "2a", 0, 0, 0], ["Sb", "4e", 0.2233, 0.0739, 0.7468], ["P", "2d", 0.5, 0, 0.5]], "relaxed_in": "r²SCAN+rVV10", "starting_structure": "a calculated one from the Alexandria database", "slab": {"atoms": 40, "thickness_A": 21.4, "surface_cell": {"a": 7.57, "b": 8.06, "gamma": 90.0}}}, "values": {"mean_surface_energy_J_per_m2": null, "ionisation_energy_eV": null, "electron_affinity_eV": null}, "ground_state": {"method": "r²SCAN+rVV10", "program": "dft", "energy_above_hull_meV_per_atom": 63, "magnetic_order": "none"}, "notes_on_the_results": {"notes": ["As cut, the slab has an electric field inside, from a polar cut or from charge that passes between its sides, and it wasn't relaxed. Another termination of this face needn't have one. Such a field tilts a slab's levels, and makes its energy depend on its thickness. So its figures are unreliable, and none is given as a value.", "The cut breaks 8.2 Ca–Sb (3.04 to 3.53 Å) and 1.6 Ca–P (2.82 Å) bonds per nm², besides 3.3 Ca–Sb (3.80 to 3.97 Å) contacts, for the two new faces together."], "on_the_method": {"known_error": "None applies, since it gives no value."}}, "run_times": {"this_property": ["The learned potential PET-OMat, first guess at the structure, which DFT may not use (20 atoms): 9 s on 4 vCPUs (Intel Xeon).", "The learned potential PET-OMat, screening and relaxations of candidate slabs, 3 runs (at most 128 atoms): from 59 s (1 face) to 11 min (13 faces) on 16 vCPUs (AMD EPYC), summing to 13 min.", "r²SCAN+rVV10 relaxation in a fixed cell, 6 runs (cell with vacuum): from 20 s (40 atoms, 4 k-points, 5 steps) to 2.8 min (80 atoms, 6 k-points, 10 steps) on 16 vCPUs, summing to 8.7 min.", "r²SCAN+rVV10 single point, 15 runs: from 8 s (20 atoms, 3×3×3 k-mesh) to 2.2 min (80 atoms, 8 k-points, cell with vacuum) on 16 vCPUs, summing to 11 min.", "r²SCAN+rVV10 single point, 2 runs (20 atoms): 36 s (18 k-points) and 46 s (24 k-points) on 4 vCPUs (Intel Xeon).", "r²SCAN+rVV10 single point with band energies, 4 runs: from 5 s (20 atoms, 24 k-points, bands at 1 k-point) to 7.4 min (80 atoms, 8 k-points, bands at 17 k-points, cell with vacuum) on 16 vCPUs, summing to 15 min.", "r²SCAN+rVV10 single point with band energies (20 atoms, 12 k-points, bands at 1 k-point): 34 s on 4 vCPUs (Intel Xeon).", "HSE06 single point with band energies (20 atoms, 24 k-points, bands at 3 k-points): 53 s on 32 vCPUs (Intel Xeon).", "HSE06 single point, 2 runs (40 atoms, 4 k-points, cell with vacuum): 55 s to 2.4 min each on 16 vCPUs.", "Together these used 14 vCPU-hours.", "These runs were for 4 cuts of its faces together."]}}